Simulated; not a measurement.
{"formula": "Ag2SeF6", "space_group": "P4_2/mnm", "property": "spin–orbit splittings at the band edges", "method": {"name": "r²SCAN with spin–orbit coupling", "program": "dft", "known_error": "In our tests on 11 semiconductors with no atom heavier than tellurium, r²SCAN's split-off energies were typically 5% under the measured ones (in Carrier and Wei, arXiv:cond-mat/0403409), while its gaps are usually too narrow, and its spin splittings have had only one test against measurement (Sakano et al., arXiv:1205.3005)."}, "notes": ["The bands, and so the gap, were made self-consistent with spin–orbit coupling, with no atom moved.", "The crystal has an inversion, which with time reversal keeps every level twofold, so no band's spins are split.", "The remaining notes are on the crystal's structure and ground state.", "r²SCAN puts Cu's and Ag's filled d levels too high, so such a compound's gap is typically 1 to 2 eV too narrow, and can close."], "structure": {"cell": {"a": 5.258, "c": 10.411}, "sites": [["Ag", "4e", 0, 0, 0.3397], ["Se", "2a", 0, 0, 0], ["F", "4f", 0.2612, 0.2612, 0], ["F", "8j", 0.3211, 0.3211, 0.3626]], "relaxed_in": "r²SCAN", "starting_structure": "a calculated one from the Open Quantum Materials Database"}, "values": {"r²SCAN_gap_without_the_coupling_eV": 3.01, "r²SCAN_gap_with_the_coupling_eV": 2.95, "valence_top_at": "A", "conduction_bottom_at": "R", "valence_spin_splitting_meV": 0, "valence_spin_splitting_coefficient_α_eV_Å": 0, "conduction_spin_splitting_meV": 0, "conduction_spin_splitting_coefficient_α_eV_Å": 0}, "ground_state": {"method": "r²SCAN", "program": "dft", "energy_above_hull_meV_per_atom": 63, "magnetic_order": "none"}, "notes_on_the_results": {"notes": ["Without the coupling, neither edge is a threefold level that lies clear of the other bands, so no split-off energy is given."]}, "run_times": {"this_property": ["r²SCAN+SOC single point with band energies (18 atoms, 36 k-points, with a search for the band edges over many further k-points): 12 s on 16 vCPUs (Intel Xeon)."]}}